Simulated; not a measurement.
{"formula": "HgO", "space_group": "P3_221", "property": "phonon-limited carrier mobility", "of": {"carriers": "electrons"}, "method": {"name": "Iterated Boltzmann equation with all phonons and electron–phonon matrix elements in PBEsol at the structure given, dipoles and quadrupoles included, on bands that our own script fitted to HSE06's, with spin–orbit coupling in the bands but not in the permittivities", "program": "ABINIT 10.8.3, and our DFT code for HSE06's bands", "known_error": "It leaves out defects, dopants, polarons and two-phonon scattering, and our tests, in which ten mobilities came out 0.7 to 3.2 times those measured, had no crystal of separate atoms, molecules or chains."}, "notes": ["The conductivity mass is the harmonic mean over three axes.", "Values without an axis are means over directions.", "The acoustic phonons' share is that of the resistivity's mean over directions, on the coarser mesh of wavevectors.", "The remaining notes are on the crystal's structure and ground state.", "The gap in r²SCAN+rVV10 is typically 20 to 30% too narrow, by our tests."], "values": {"drift_mobility_300K_cm2_per_V_s": 15, "drift_mobility_by_axis_300K_cm2_per_V_s": {"a": 8.7, "c": 27}, "weighted_mobility_300K_cm2_per_V_s": 36, "diffusion_coefficient_300K_cm2_per_s": 0.39, "momentum_relaxation_time_300K_fs": 9.3, "acoustic_branches_share_of_resistance_to_nearest_5_percent": 5, "conductivity_mass_300K_in_electron_masses": 1.1, "conductivity_mass_by_axis_300K_in_electron_masses": {"a": 2.2, "c": 0.56}, "density_of_states_mass_of_all_valleys_300K_in_electron_masses": 1.8, "effective_density_of_states_300K_1e19_per_cm3": 6.2, "modelled_seebeck_coefficient_at_1e18_per_cm3_300K_microvolt_per_K": -520, "modelled_highest_power_factor_300K_microwatt_per_cm_K2": 4.0, "electronic_permittivity": 5.4, "static_permittivity": 11.3, "highest_phonon_energy_meV": 76}, "structure": {"cell": {"a": 3.567, "c": 8.732}, "sites": [["Hg", "3a", 0.2426, 0, "2/3"], ["O", "3b", 0.537, 0, "1/6"]], "relaxed_in": "r²SCAN+rVV10", "starting_structure": "a calculated one from the Materials Project"}, "ground_state": {"method": "r²SCAN+rVV10", "program": "our DFT code", "energy_above_hull_meV_per_atom": 0, "magnetic_order": "none"}, "notes_on_the_results": {"notes": ["The electrons lie in six valleys near k = (0.04, 0.04, 0) in the cell's reciprocal vectors. The valleys' places and number are PBEsol's.", "The permittivities are PBEsol's, with its gap widened by 1.19 eV, as much as HSE06 widens it between PBEsol's edges. 1/ε∞ − 1/ε₀, together with the polar phonons' energy, sets how strongly those of long wavelength scatter. At shorter wavelengths the scattering keeps more of PBEsol's own screening.", "The Seebeck coefficient and the power factor are from a model with these carriers alone, in which the conductivity is a power of the energy, fitted to the Boltzmann equation's solution. The power factor is the highest within the doping that the model covers, at about 7 × 10¹⁹ per cm³. The model leaves out scattering by dopants, screening by their carriers, and phonon drag. In our tests on 19 samples of seven crystals, within the doping that it covers, it gave 0.3 to 1.4 times the measured Seebeck coefficients, and typically 0.8 times. It gave 1.2 to 6 times four measured power factors.", "With PBEsol's own bands (conductivity mass 1.4 mₑ) and electronic permittivity (6.4), the mobility would be about 0.67 times as high. With a third as many wavevectors for the carriers, the mobility changes by under 2%. That is for the mean. The coarser mesh gives 8.9 in the basal plane and 27 along c."]}, "run_times": {"this_property": ["ABINIT, PBEsol search for band valleys with its ground state (6 atoms, bands with spin–orbit coupling): 26 min on 32 vCPUs (AMD EPYC).", "ABINIT, PBEsol DFPT electron–phonon coupling with its ground state and iterative Boltzmann mobilities (6 atoms, 75-point q-mesh, k-meshes up to 44×44×24 near the band edge, bands with spin–orbit coupling): 3.1 h on 60 vCPUs (Intel Xeon)."]}}